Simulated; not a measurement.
{"formula": "TiNb2Se4S2", "space_group": "R3m", "property": "orbital make-up of the electronic states", "method": {"name": "r²SCAN+rVV10, with Löwdin's projections of the states", "program": "our DFT code", "known_error": "In our tests on 61 crystals, our DFT code and VASP agreed within 0.05 eV on a centre and 1 point on a share nine times in ten, but another choice of orbitals often changes a share by 10 to 60% of itself, and typically moves a centre by 0.1 eV, or by 0.3 for an early metal's d and 0.7 for a metal's p."}, "notes": ["Our DFT code projects the states on free atoms' orbitals, made orthogonal by Löwdin's method, and our own script averages over energy, so counts and shares are approximate.", "A shell's centre is the mean energy of the middle 80% of its filled states, over all its element's atoms, and its marks are the means around their 10% and 90% points. Its count includes its share of the bonds, so a formally empty shell has one too.", "Energies are from the Fermi level, and states are counted down to −17 eV. A shell may have gaps between its marks, so its centre is a mean and needn't be a level. Weight in a distant band can pull a mark far out, and the centre too.", "Densities of states are of both spins, and are converged to about 5%, except beside narrow peaks and in dips. Those at the Fermi level are averaged over about 0.1 eV, so beside a steep edge they take in its tail.", "The rest of the states lies in shells that aren't named, such as most elements' outer s, or in no orbital, as between the atoms. Most metals' empty p shells aren't projected on, so their neighbours' counts and shares take in part of that weight.", "These states are calculated without spin–orbit coupling, which would split Se 4p.", "The remaining notes are on the crystal's structure and ground state.", "r²SCAN+rVV10 can give a metal moments that are too large, or that the real one lacks, and can choose the wrong order."], "caution": "The crystal's structure or ground state is in some doubt; see the notes after the results.", "values": {"filled_shells": {"Ti 3d": {"electrons_per_atom": 2.6, "centre_eV": -3.08, "lower_mark_eV": null, "upper_mark_eV": -1.3}, "Nb 4d": {"electrons_per_atom": 4.1, "centre_eV": null, "lower_mark_eV": null, "upper_mark_eV": -0.7}, "Se 4p": {"electrons_per_atom": 4.3, "centre_eV": -2.93, "lower_mark_eV": -4.9, "upper_mark_eV": -1.1}, "S 3p": {"electrons_per_atom": 4.5, "centre_eV": -3.08, "lower_mark_eV": -4.9, "upper_mark_eV": -1.2}}, "states_at_the_fermi_level_per_eV_per_atom": 0.32, "mean_states_per_eV_per_atom_in_ranges_from_the_fermi_level": {"−1.5 to 0 eV": 0.53, "−0.3 to 0 eV": 0.17, "0 to 0.3 eV": 0.78, "0 to 1.5 eV": 0.3}, "shares_at_the_fermi_level_percent": {"Ti 3d": 50, "Nb 4d": 27, "Se 4p": 9, "S 3p": 8, "the rest": 6}, "states_at_the_fermi_level_per_eV_per_atom_of_its_element": {"Ti 3d": 1.43, "Nb 4d": 0.39, "Se 4p": 0.067, "S 3p": 0.11}}, "structure": {"cell": {"a": 3.43, "c": 56.978}, "sites": [["Ti", "3a", 0, 0, 0], ["Nb", "3a", 0, 0, 0.224], ["Nb", "3a", 0, 0, 0.7757], ["Se", "3a", 0, 0, 0.0796], ["Se", "3a", 0, 0, 0.1386], ["Se", "3a", 0, 0, 0.8611], ["Se", "3a", 0, 0, 0.9201], ["S", "3a", 0, 0, 0.3076], ["S", "3a", 0, 0, 0.3593]], "relaxed_in": "r²SCAN+rVV10", "starting_structure": "a calculated one from the Alexandria database"}, "ground_state": {"method": "r²SCAN+rVV10", "program": "our DFT code", "energy_above_hull_meV_per_atom": 83, "magnetic_order": "ferromagnetic", "kind_of_order_is_decided_in_this_method": false}, "notes_on_the_results": {"notes": ["Part of Nb 4d lies far down, among the s bands, which pull its lower mark down to −8.2 eV, and can pull its centre too, which comes out at −2.87 eV, so neither is given as a value.", "Part of Ti 3d lies far down, among the s bands, which pull its lower mark down to −7.8 eV, so that isn't given as a value.", "Within 1.5 eV of the Fermi level the density of states, per eV and atom and averaged over about 0.1 eV, is highest (1.11) at −1.25 eV. Within 1.5 eV of the Fermi level it is lowest (0.038) at +1.35 eV.", "The remaining notes are on the crystal's structure and ground state.", "The crystal's relaxation began in space group P3m1 with 9 atoms in the primitive cell, and didn't keep that symmetry.", "The magnetic order is undecided, since the lowest states are too close to rank with confidence."]}, "run_times": {"this_property": ["Our DFT code, r²SCAN+rVV10 single point with density of states (36 atoms, 300 k-points, 2,166-point k-mesh for the density of states, spin-polarised): 2.0 h on 16 vCPUs (AMD EPYC)."]}}